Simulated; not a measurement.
{"formula": "BiFeO4", "space_group": "Cmmm", "property": "relaxed structure and formation energy", "method": {"name": "r²SCAN+U (U = 2.5 eV on Fe)", "program": "dft", "known_error": "On oxides and halides with a U in our tests, it missed measured formation enthalpies by 0.03 eV per atom and volumes by 1% on average. Its competing phases and elements may have used any of our builds. Put on one zero, their energies agreed within 0.13 meV per atom in nine of ten, but about one magnetic run in fifty ended in another state."}, "notes": ["A learned potential took the relaxation's first steps, and DFT finished it. No distortion of lower symmetry was looked for, except any that an order of spins or orbitals brings, so the crystal may be unstable against one.", "The values with spin–orbit coupling rest on a further run, with no atom moved and the spins started along c. All the others leave it out. In our tests on four compounds of Pb, formation energies lay 0.12 eV per atom below measured enthalpies on average without the coupling, and 0.03 below with it.", "The hull is built from a list of measured and predicted phases of these elements, in the same method. Most of those were relaxed by a learned potential and then loosely by DFT, which in a few left the potential's cell as it was.", "The energies of the metals with a U, and of O₂, F₂ and Cl₂, each have a shift that is fitted to measured formation enthalpies.", "A label such as O1 counts that element's sites, in the structure's order.", "The formation energy is relative to rhombohedral Bi, Fe's fitted energy and O₂'s fitted energy.", "Its gap is called direct or indirect in the zone of the magnetic cell, which is twice as large as the crystal's primitive cell and folds its bands.", "In our tests on oxides, the gap in r²SCAN with a U missed measured ones by 0.5 eV on average, and was about as often too wide as too narrow.", "r²SCAN+U can choose the wrong magnetic order, or give one to a crystal that really has none."], "structure": {"cell": {"a": 6.603, "b": 6.774, "c": 3.243}, "sites": [["Bi", "2a", 0, 0, 0], ["Fe", "2c", 0.5, 0, 0.5], ["O", "4g", 0.3143, 0, 0], ["O", "4j", 0, 0.203, 0.5]], "relaxed_in": "r²SCAN+U (U = 2.5 eV on Fe)", "before_relaxation": {"source": "a calculated one from the Alexandria database", "space_group": "Cmmm", "cell": {"a": 6.716, "b": 6.902, "c": 3.278}, "sites": [["Bi", "2a", 0, 0, 0], ["Fe", "2c", 0.5, 0, 0.5], ["O", "4g", 0.3159, 0, 0], ["O", "4j", 0, 0.2034, 0.5]]}}, "values": {"formation_energy_eV_per_atom": -1.267, "energy_above_hull_meV_per_atom": 42, "band_gap_eV": 0.6, "gap_is_direct": true, "least_direct_gap_eV": 0.6, "density_g_per_cm3": 7.53, "volume_Å3_per_atom": 12.09, "magnetic_order": "antiferromagnetic", "kind_of_order_is_decided_in_this_method": true, "net_moment_μB_per_formula_unit": 0.0, "formation_energy_with_spin_orbit_eV_per_atom": -1.189, "band_gap_with_spin_orbit_eV": 0.62, "dimensions_of_bonding": 3, "is_polar": false, "nearest_neighbours_Å": {"Fe–O": 2.01, "Bi–O": 2.08}, "neighbours": {"Bi": "6 O (2 at 2.08 and 4 at 2.13 Å) [BiO₆ octahedron, angles 81 to 99°]", "Fe": "6 O (2 at 2.01 and 4 at 2.03 Å) [FeO₆ octahedron, angles 74 to 106°]", "O1": "2 Fe at 2.03 Å and 1 Bi at 2.08 Å", "O2": "1 Fe at 2.01 Å and 2 Bi at 2.13 Å"}, "shortest_distances_of_other_pairs_Å": {"Bi–Bi": 3.24, "Fe–Fe": 3.24, "Bi–Fe": 3.68}, "lowest_mixture_of_other_formulas": [{"formula": "BiO2", "space_group": "C2/c", "share_of_atoms": 0.5, "formation_energy_eV_per_atom": -1.199, "structure_is_from": "the Materials Project"}, {"formula": "Fe2O3", "space_group": "R-3c", "share_of_atoms": 0.417, "formation_energy_eV_per_atom": -1.703, "structure_is_from": "the Materials Project"}, {"formula": "O2", "share_of_atoms": 0.083}], "energy_above_that_mixture_meV_per_atom": 42}, "notes_on_the_results": {"notes": ["Through its 6 O, Bi shares edges with 2 Bi, and corners with 8 Fe. Through its 6 O, Fe shares edges with 2 Fe, and corners with 8 Bi.", "Learned potentials relaxed some other structures of this formula and put them higher, and DFT didn't calculate them. The nearest are in space groups P-1 and P2_1/c, and are estimated to lie about 150 and 225 meV per atom higher.", "The relaxed crystal is itself among the listed phases, one built by analogy with a form of FeSbO₄.", "Occupations of the d shells' natural orbitals, out of 1 for each spin, with U = 2.5 eV on Fe: Fe, majority 1.00, 0.99 × 3, 0.98 and minority 0.27, 0.24, 0.10 × 2, 0.05.", "Spin–orbit coupling changes the gap by at most a third, and on average narrows the direct gaps by under a third of the least one, so the bands are taken not to be inverted by it."]}, "run_times": {"relaxation_and_ground_state": ["The learned potential PET-OMat, first guess at the structure, which DFT may not use (6 atoms): 8 s on 4 vCPUs (Intel Xeon).", "r²SCAN+U single point, 13 runs: from 7 s (6 atoms, 350 k-points, light settings) to 24 s (6 atoms, 1,296 k-points, spin-polarised) on 4 vCPUs (AMD EPYC), summing to 2.6 min.", "r²SCAN+U single point, 8 runs (spin-polarised): from 8 s (24 atoms, 96 k-points, light settings) to 13 s (12 atoms, 256 k-points) on 16 vCPUs (AMD EPYC), summing to 76 s.", "r²SCAN+U search for the lowest filling of the orbitals (6 atoms, 45 k-points, spin-polarised, light settings): 4 s on 4 vCPUs (AMD EPYC).", "r²SCAN+U relaxation, 2 runs (spin-polarised): 11 s (12 atoms, 120 k-points, 6 steps) and 18 s (6 atoms, 512 k-points, 7 steps) on 16 vCPUs (AMD EPYC).", "r²SCAN+U single point with band energies, 2 runs (12 atoms, 256 k-points, spin-polarised): 9 s (bands at 5 k-points) and 19 s (bands at 216 k-points) on 16 vCPUs (AMD EPYC).", "r²SCAN+U single point with band energies (12 atoms, 90 k-points, bands at 9 k-points, spin-polarised): 16 s on 4 vCPUs (AMD EPYC).", "r²SCAN+U+SOC single point with band energies, 2 runs (12 atoms, 90 k-points): 16 s (bands at 9 k-points) and 21 s (with a search for the band edges over many further k-points) on 16 vCPUs (AMD EPYC).", "Together these used 58 vCPU-minutes."]}}